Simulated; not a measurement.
{"formula": "V8Cr", "space_group": "I4/mmm", "property": "magnetic ground state among collinear orders", "method": {"name": "r²SCAN", "program": "dft", "known_error": "On metals of V to Ni other than oxides and halides in our tests, it told rightly whether a magnet has a net moment or is an antiferromagnet in 82 of 96, made strong magnets' net moments 14% too large on average, and gave moments to 13 of 22 that have no magnetic order. Its competing phases and elements may have used one too. Put on one zero, their energies agreed within 0.13 meV per atom in nine of ten, but about one magnetic run in fifty ended in another state."}, "notes": ["The moments are spins alone, and a site's is that within a sphere whose radius is about 0.4 of its atom's shortest bond.", "A label such as V1 counts that element's sites, in the structure's order.", "r²SCAN puts the magnetic metals Cr, Fe and Co too low in energy beside many of their compounds, so one that has been made can seem unstable, most of all where that element is among its competing phases."], "caution": "Some of these results are doubtful; see the notes after them.", "values": {"magnetic_order": "antiferromagnetic", "kind_of_order_is_decided_in_this_method": true, "net_moment_μB_per_formula_unit": 0.0, "site_moments_μB": {"V1": [0.38, -0.38], "V2": [0.82, -0.82, 0.3, -0.3], "Cr": [0.17, -0.17]}, "list_of_orders": [{"order": "spins opposed in half of the V1–V2 pairs at 2.57 Å (0.2 to 0.5 μB on only 3/4 of the V and no moment on Cr)", "energy_meV_per_magnetic_atom": -1.0}, {"order": "parallel spins (0.1 μB on V and 0.5 μB on Cr)", "energy_meV_per_magnetic_atom": 0}, {"order": "spins opposed in all of the Cr–V1 pairs at 2.53 Å and all of the Cr–Cr pairs at 6.47 Å (0.2 μB on only half of the V and 0.6 μB on Cr)", "energy_meV_per_magnetic_atom": 0.1}]}, "structure": {"cell": {"a": 8.938, "c": 2.962}, "sites": [["V", "8h", 0.338, 0.338, 0], ["V", "8i", 0.3332, 0, 0], ["Cr", "2a", 0, 0, 0]], "relaxed_in": "r²SCAN", "starting_structure": "a calculated one from the Alexandria database"}, "ground_state": {"method": "r²SCAN", "program": "dft", "energy_above_hull_meV_per_atom": 10}, "notes_on_the_results": {"notes": ["By their coarse meshes of k-points, the list's energies can be several meV off.", "Spins are opposed in all of the V2–V2 pairs at 2.96 Å and in all at 2.98 Å. The spins form (101) layers 0.9 to 1.9 Å apart, two up and two down. DFT often gives a metal weak moments that the real one lacks, so this one's may not be real.", "This is the lowest state found from 63 collinear starts. The list's distances and energies, per magnetic atom, are from rougher runs with fewer k-points, on the structure relaxed from parallel spins. The order that ends lowest has half of Cr–V1 at 2.53 Å, half of V1–V2 at 2.57 Å and half of Cr–Cr at 6.47 Å opposed. With the two compared states relaxed and with the full k-points, this state lies 8.7 meV per magnetic atom below the state whose large Cr spins are parallel. The list leaves out further states, from +0.1 up. The atoms that count as magnetic here are 1/4 of the V.", "In its magnetic order, a distortion strains the crystal by up to 2.1% and shifts atoms by up to 0.02 Å, which is averaged out in the structure that is given."]}}